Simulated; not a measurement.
{"formula": "Y2RuGa4Ge2", "space_group": "I4/mmm", "property": "electric field gradients and quadrupole couplings", "method": {"name": "r²SCAN", "program": "dft", "known_error": "In our tests on 74 crystals, 83 quadrupole couplings of various elements lay typically 10% from the measured ones, and within 25% four times in five, though small ones can be far off."}, "notes": ["The gradients are for atoms at rest. Vzz is the tensor's principal value of largest size. A coupling is the size of eQVzz/h, for the isotope's tabulated quadrupole moment Q (Stone, IAEA, INDC(NDS)-0833, 2021)."], "caution": "Some of these results are doubtful; see the notes after them.", "structure": {"cell": {"a": 4.217, "c": 19.625}, "sites": [["Y", "4e", 0, 0, 0.1798], ["Ru", "2a", 0, 0, 0], ["Ga", "8g", 0, 0.5, 0.0685], ["Ge", "4e", 0, 0, 0.3305]], "relaxed_in": "r²SCAN", "starting_structure": "a calculated one, made by putting other elements into a structure from the Materials Project or the Crystallography Open Database and relaxing it with the learned potential PET-OMat"}, "values": {"sites": {"Y": {"Vzz_1e21_V_per_m2": -0.53, "asymmetry": 0.0}, "Ru": {"Vzz_1e21_V_per_m2": 0.91, "asymmetry": 0.0, "isotope": "101Ru", "quadrupole_coupling_size_MHz": 10.1, "highest_NQR_line_MHz": 3.04}, "Ga": {"Vzz_1e21_V_per_m2": 12.4, "asymmetry": 0.85, "Vzz_axis": "at right angles to c", "isotope": "69Ga", "quadrupole_coupling_size_MHz": 51.1, "highest_NQR_line_MHz": 28.5}, "Ge": {"Vzz_1e21_V_per_m2": 2.47, "asymmetry": 0.0, "isotope": "73Ge", "quadrupole_coupling_size_MHz": 11.7, "highest_NQR_line_MHz": 1.95}}}, "ground_state": {"method": "r²SCAN", "program": "dft", "energy_above_hull_meV_per_atom": 13, "magnetic_order": "none"}, "notes_on_the_results": {"notes": ["By Löwdin's projections, Ga's p orbital along the axis of Vzz holds 0.51 electrons, and the two across it 0.74 each on average. These counts move charge from anions to cations, so they compare only between sites with like neighbours, and to about 0.03 electron. In our tests such counts followed large changes of a gradient, but not always those of about 10%.", "At Y, Ru and Ge, a coarser mesh of k-points may change the gradient by up to a quarter, or by 0.04 × 10²¹ V/m² where it is small.", "Where the asymmetry is near 1, Vzz's sign and axis say little."]}, "run_times": {"this_property": ["r²SCAN single point with electric field gradients (9 atoms, 2,352 k-points): 13 s on 16 vCPUs (AMD EPYC).", "r²SCAN single point with electric field gradients (9 atoms, 1,125 k-points): 29 s on 4 vCPUs (AMD EPYC).", "r²SCAN single point (9 atoms, 576 k-points): 24 s on 4 vCPUs (AMD EPYC).", "Together these used 7.0 vCPU-minutes."]}}